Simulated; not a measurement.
{"formula": "RbAg(SO4)2", "space_group": "C2/m", "property": "refractive index and optical absorption", "method": {"name": "r²SCAN by independent particles, moved to HSE06's gap, without excitons, local fields, phonons or spin–orbit coupling", "program": "dft", "known_error": "In our tests on 54 crystals with direct gaps over 1.2 eV, it missed the refractive index measured below the gap by 3% on average, while Abbe numbers were about a quarter too high, and absorption near the edge was often only half the measured."}, "notes": ["Local fields, which are strong in a molecule or a molecular ion, would lower the index most along its bonds, and can halve the birefringence.", "The onsets share the error of HSE06's gap. In our one test on a compound with trivalent Cu, Ag or Au, the mixed-valent AgO, HSE06's gap was a few tenths of an eV narrower than the measured one, though it often overstates other metals' gaps between d levels.", "Coordinates of k are in the reciprocal axes of the conventional cell.", "The remaining notes are on the crystal's structure and ground state.", "In our tests on oxides and fluorides of Cu or Ag that is beyond divalent, the gap in r²SCAN was typically 45 to 65% narrower than HSE06's, which may itself be too wide."], "structure": {"cell": {"a": 10.355, "b": 5.122, "c": 7.308, "beta": 117.08}, "sites": [["Rb", "2a", 0, 0, 0], ["Ag", "2d", 0, 0.5, 0.5], ["S", "4i", 0.1994, 0, 0.6598], ["O", "4i", 0.1672, 0, 0.4465], ["O", "4i", 0.3514, 0, 0.8081], ["O", "8j", 0.1313, 0.2367, 0.711]], "relaxed_in": "r²SCAN", "starting_structure": "a calculated one, made by putting other elements into a structure from the Materials Project or the Crystallography Open Database and relaxing it with the learned potential PET-OMat"}, "values": {"refractive_index_at_long_wavelengths": 2.16, "electronic_permittivity": 4.65, "refractive_index_at_589_nm": 3.2, "refractive_index_at_589_nm_by_polarisation": {"at 15° from a": 1.8, "at 12° from c": 1.76, "along b": 5.03}, "birefringence_at_long_wavelengths": 0.75, "birefringence_at_589_nm": 3.272, "abbe_number": null, "onset_of_direct_absorption_at_1_per_μm_eV": 1.72, "onset_above_band_gap_eV": 0.01, "onset_of_direct_absorption_at_10_per_μm_eV": 1.88, "direct_absorption_at_589_nm_per_μm": 19, "efficiency_of_an_ideal_solar_cell_0.5_μm_thick_by_direct_absorption_percent": 28.5}, "ground_state": {"method": "r²SCAN", "program": "dft", "energy_above_hull_meV_per_atom": 17, "magnetic_order": "none"}, "notes_on_the_results": {"notes": ["Every transition is moved up by 0.85 eV, which makes the least direct gap 1.72 eV, as in HSE06. That is also its band gap, to within 0.02 eV.", "The transition across r²SCAN's least direct gap, at a point near k = (0, 0.48, 0), is weak: its Kane energy 2|p|²/m is 0.07 eV, as a mean over polarisations. No transition at that point up to 3.0 eV higher has a mean Kane energy of 1 eV.", "Some polarisation reaches 1 per μm at 1.72 eV, and at 5.80 eV all of them do, a spread of 4.08 eV. The first polarisation lies perpendicular to the bc plane and the last at 12° from a, 38° apart.", "Up to 9 eV, the mean ε₂, smoothed by 0.1 eV, has peaks of 7.7 at 2.3 eV, 2.0 at 4.1 eV, 1.8 at 4.8 eV and 0.24 at 7.4 eV.", "Light of 589 nm lies above the direct gap, so the index there is the real part of a complex one, which we haven't tested and which can change fast with the wavelength. The mean index doesn't rise from 656 nm to 486, where it is 3.37 and 1.56, so it has no Abbe number.", "Sunlight (AM1.5G) offers 22.1 mA/cm² above the band gap of 1.71 eV, of which a film 500 nm thick on a mirror, with no reflection at its front, absorbs 21.9. With only the radiative loss of a perfect absorber with that gap, a film's efficiency would be 28.5%.", "In hindsight, the test on AgO probably shows no error of HSE06's."]}, "run_times": {"this_property": ["HSE06 single point with band energies (12 atoms, 100 k-points, bands at 5 k-points): 27 s on 16 vCPUs (Intel Xeon).", "r²SCAN single point with independent-particle optics (12 atoms, 192 k-points, 96-point k-mesh for the optics, 82 bands, k·p interpolation between the k-points): 47 s on 4 vCPUs (Intel Xeon).", "r²SCAN single point with independent-particle optics (12 atoms, 192 k-points, 1 k-point for the optics, 17 empty bands): 26 s on 4 vCPUs (Intel Xeon).", "Together these used 12 vCPU-minutes."]}}